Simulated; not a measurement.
{"formula": "BiVO4", "space_group": "I4_1/amd", "property": "refractive index and optical absorption", "method": {"name": "r²SCAN by independent particles, moved to HSE06's gap, without excitons, local fields, phonons or spin–orbit coupling", "program": "dft", "known_error": "In our tests on 54 crystals with direct gaps over 1.2 eV, it missed the refractive index measured below the gap by 3% on average, while Abbe numbers were about a quarter too high, and absorption near the edge was often only half the measured."}, "notes": ["If p, d or f levels of Bi form a band edge, spin–orbit coupling mixes them, which can shrink the spread between polarisations.", "The onsets share the error of HSE06's gap. In our tests on 25 oxides of early transition metals to which it gave 2 to 4 eV, HSE06 missed the measured gap, mostly an edge of absorption, by 0.4 eV on average, and was usually too wide.", "Coordinates of k are in the reciprocal axes of the conventional cell.", "The remaining notes are on the crystal's structure and ground state.", "With spin–orbit coupling a gap in r²SCAN is usually too narrow, so it needn't be nearer the real one than the gap without."], "caution": "Some of these results are doubtful; see the notes after them.", "values": {"refractive_index_at_long_wavelengths": 2.29, "electronic_permittivity": 5.23, "refractive_index_at_589_nm": 2.38, "refractive_index_at_589_nm_by_polarisation": {"across c": 2.28, "along c": 2.57}, "birefringence_at_long_wavelengths": 0.245, "birefringence_at_589_nm": 0.289, "abbe_number": 18, "onset_of_direct_absorption_at_1_per_μm_eV": 3.75, "onset_above_band_gap_eV": 0.0, "onset_of_direct_absorption_at_10_per_μm_eV": 3.84, "direct_absorption_at_589_nm_per_μm": 0, "efficiency_of_an_ideal_solar_cell_0.5_μm_thick_by_direct_absorption_percent": 0.4}, "measured": ["Measured on BiVO4 (phase not stated): refractive index 2.45 (single crystal, at 670 nm, mean refractive index).", "Measured on BiVO4 (phase not stated): refractive index 2.45 (at 670 nm, mean index)."], "structure": {"origin_choice": 2, "cell": {"a": 7.303, "c": 6.441}, "sites": [["Bi", "4a", 0, 0.75, 0.125], ["V", "4b", 0, 0.25, 0.375], ["O", "16h", 0, 0.069, 0.2059]], "relaxed_in": "r²SCAN", "starting_structure": "a measured one from the Crystallography Open Database"}, "ground_state": {"method": "r²SCAN", "program": "dft", "energy_above_hull_meV_per_atom": 0, "magnetic_order": "none"}, "notes_on_the_results": {"notes": ["Every transition is moved up by 0.88 eV, which makes the least direct gap 3.75 eV, as in HSE06. That is also its band gap.", "The transition across r²SCAN's least direct gap, at a point near k = (0.02, 0, 0.66), is allowed: its Kane energy 2|p|²/m is 2.2 eV, as a mean over polarisations (0.00 across c and 6.5 along c).", "Some polarisation reaches 1 per μm at 3.75 eV, and at 3.87 eV all of them do, a spread of 0.12 eV. By axis, it is first reached at 3.87 eV across c and 3.75 eV along c.", "Up to 11 eV, the mean ε₂, smoothed, has peaks of 2.6 at 4.0 eV, 7.0 at 5.4 eV and 11 at 6.9 eV.", "Spin–orbit coupling, which is left out, narrows the least direct gap by 0.27 eV, and may move the onsets by as much.", "The remaining notes are on the crystal's structure and ground state.", "Without spin–orbit coupling, a wide gap in r²SCAN of an oxide of Bi is typically within about 10% of the measured edge of absorption."]}, "run_times": {"this_property": ["HSE06 single point with band energies (12 atoms, 4×4×4 k-mesh, bands at 3 k-points): 31 s on 16 vCPUs (AMD EPYC).", "r²SCAN single point with independent-particle optics, 2 runs (12 atoms, 5×5×5 k-mesh): 8 s (1 k-point for the optics, 30 empty bands) and 63 s (47 empty bands) on 4 vCPUs (AMD EPYC).", "Together these used 13 vCPU-minutes."]}}